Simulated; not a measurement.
{"formula": "Rb4ThMo4O16", "space_group": "C2/c", "property": "point defect", "of": {"defect": "F on O's site", "site": ["O", "8f", 0.1834, 0.2852, 0.0804]}, "method": {"name": "HSE06 supercell at one k-point, with the atoms held where r²SCAN left them after a search in PBEsol, and corrected for its size", "program": "VASP 6.6.1, with our DFT code for the band gap and the permittivities, and pydefect 0.10.1 for the correction"}, "notes": ["VASP then ran HSE06 on three of the defect's structures and on the perfect cell, with the atoms held. Those are the states that were stable in r²SCAN or might become so, and the hybrid hasn't tested any other charge. The valence-band top is the perfect cell's highest level, moved by r²SCAN's step from its k-point to the true top, and the gap of 5.1 eV is HSE06's by our DFT code. These values leave out spin–orbit coupling, which hardly changes the ground state's gap.", "The remaining notes are on the crystal's structure and ground state.", "In a wide-gap oxide of Ti, V, Nb, Ta, Mo or W, the gap in r²SCAN is typically 0 to 15% below the measured edge of absorption, by our tests."], "caution": "Some of these results are doubtful; see the notes after them.", "values": {"stable_charges": null, "transition_levels": null}, "structure": {"cell": {"a": 26.921, "b": 6.39, "c": 11.408, "beta": 114.05}, "sites": [["Rb", "8f", 0.1106, 0.2483, 0.2058], ["Rb", "8f", 0.2253, 0.2523, 0.6494], ["Th", "4e", 0, 0.7475, 0.25], ["Mo", "8f", 0.0509, 0.2453, 0.474], ["Mo", "8f", 0.1637, 0.2176, 0.9182], ["O", "8f", 0.0027, 0.0535, 0.381], ["O", "8f", 0.0318, 0.362, 0.5919], ["O", "8f", 0.0554, 0.4408, 0.3678], ["O", "8f", 0.0911, 0.1583, 0.8393], ["O", "8f", 0.114, 0.1328, 0.5546], ["O", "8f", 0.1806, 0.4221, 0.8389], ["O", "8f", 0.1834, 0.2852, 0.0804], ["O", "8f", 0.1976, 0.01, 0.4051]], "relaxed_in": "r²SCAN", "starting_structure": "a measured one from the Crystallography Open Database"}, "ground_state": {"method": "r²SCAN", "program": "our DFT code", "energy_above_hull_meV_per_atom": 0, "magnetic_order": "none"}, "notes_on_the_results": {"notes": ["Charges from +1 to −1 were calculated, in a supercell of 100 atoms whose images lie 12.8 Å apart. There, at one mean-value k-point, away from Γ, VASP relaxed 13 defect structures with PBEsol, and then, with r²SCAN, the best at each charge that the defect held. A relaxation stops, often at its first step in the second functional, once it is predicted to gain under 4 meV more in the first or 8 meV in the second, and that gain is counted. One that runs out of steps may have up to 50 meV left. The size correction (after Kumagai and Oba) uses a static permittivity of 7.3 to 10.3 by axis. Of three sites it is on the one that is lowest at a charge of +1, by 0.44 and 0.71 eV in PBEsol. Its other charges were started only there, and on another site its levels may differ. Of the eight sites that O has, only three were calculated.", "Its levels in HSE06 aren't settled, since not every run finished soundly.", "Counting from the valence-band top, the study from r²SCAN's energies, in the same gap, has (+1/0) at 4.14 eV.", "These further numbers aren't settled. By HSE06's own states, at +1 and 0, (+1/0) lies 1.10 eV below the conduction-band bottom."], "on_the_method": {"known_error": "Twenty donors' levels were 0.13 eV from measured ones on average, but the eight deeper than 0.1 eV were 0.3 off and the worst 1.2."}}, "run_times": {"this_property": ["Our DFT code, r²SCAN single point (50 atoms, 15 k-points): 12 s on 16 vCPUs (AMD EPYC).", "Our DFT code, HSE06 single point with band energies (50 atoms, 9 k-points, bands at 4 k-points): 6.1 min on 32 vCPUs (AMD EPYC).", "Our DFT code, r²SCAN single point with band energies (50 atoms, 36 k-points, bands at 4 k-points): 22 s on 16 vCPUs (AMD EPYC).", "Our DFT code, r²SCAN DFPT Γ-point phonons, permittivity and Born charges with their ground state (50 atoms, 15 k-points, further k-points of its own for the field's response): 4.4 min on 16 vCPUs (AMD EPYC).", "pydefect, finite-size charge corrections, 13 runs: 2 to 4 s each on 4 vCPUs, summing to 31 s.", "Its runs, timed or not, include those on the perfect crystal, and the semilocal search for the defect's structures."]}}